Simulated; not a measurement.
{"formula": "Ta4Nb3W", "space_group": "Pmna", "property": "Bader charges", "method": {"name": "r²SCAN, with Bader's analysis of the density", "program": "our DFT code", "known_error": "In our tests on over 100 crystals, our DFT code's and VASP's mean charges of an element differed by 0.01 e in the median, and by about 0.3 e at most, in perchlorates, where our DFT code's match a calculation with all the electrons."}, "notes": ["Sites are numbered by element in the order of the structure's list, and are given only where an element's atoms differ by 0.05 e or more.", "A Bader charge is not an oxidation state: in a salt it's usually smaller, and in an alloy it also counts how the atoms share the space.", "Our own script averages the atoms' charges, and gives any maximum of the density on a bond between two like atoms of a non-metal or metalloid to those atoms.", "Electrons between the atoms, as in an electride, count as an atom's unless the density has a maximum there.", "The values leave out spin–orbit coupling."], "caution": "The crystal's structure or ground state is in some doubt; see the notes after the results.", "values": {"mean_charges_e": {"Ta": 0.04, "Nb": 0.26, "W": -0.95}, "charges_of_unlike_sites_e": {"Ta1": -0.14, "Ta2": 0.09, "Ta3": 0.11, "Nb1": 0.18, "Nb2": 0.29}, "mean_basin_volumes_Å3": {"Ta": 17.8, "Nb": 16.5, "W": 20.8}}, "structure": {"cell": {"a": 6.556, "b": 6.577, "c": 6.566}, "sites": [["Ta", "2a", 0, 0, 0], ["Ta", "2d", 0, 0.5, 0], ["Ta", "4g", 0.25, 0.2552, 0.25], ["Nb", "2b", 0.5, 0, 0], ["Nb", "4g", 0.25, 0.7463, 0.25], ["W", "2c", 0.5, 0.5, 0]], "relaxed_in": "r²SCAN", "starting_structure": "a calculated one from the Alexandria database"}, "ground_state": {"method": "r²SCAN", "program": "our DFT code", "energy_above_hull_meV_per_atom": 25, "magnetic_order": "none"}, "notes_on_the_results": {"notes": ["The remaining notes are on the crystal's structure and ground state.", "Another structure of this formula, one from Alexandria in space group P4/mmm, lies 7 meV per atom below the crystal."]}, "run_times": {"this_property": ["Our DFT code, r²SCAN single point with Bader charges (16 atoms, 320 k-points): 36 s on 16 vCPUs (Intel Xeon)."]}}